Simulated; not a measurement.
{"formula": "In2Ti2O7", "space_group": "C2/m", "property": "Seebeck coefficient against doping and temperature", "of": {"carriers": "holes"}, "method": {"name": "Boltzmann equation at a constant relaxation time, on r²SCAN's bands with spin–orbit coupling", "program": "The DFT code and BoltzTraP2 26.3.1"}, "notes": ["BoltzTraP2 interpolated the bands from 404 k-points that symmetry leaves distinct, and misses further points near the edges by about 2 meV.", "Each mass is that of one parabolic band with as many holes and the same conductivity or Seebeck coefficient.", "The values without an axis are for grains of all orientations side by side. In so low a symmetry the axes are the conductivity's principal ones, which are found anew at each doping and temperature.", "While one sign of carrier conducts, the coefficient depends on how the relaxation time changes with energy, and not on its length. The second set of values has scattering in proportion to the density of states, which in doped crystals missed measurements by more, nearly always falling short, and sometimes had the wrong sign.", "Doping only moves the Fermi level in the static crystal's bands, which is crude at 10²¹ per cm³. Phonon drag and polarons are left out, and whether the crystal can be so doped or so heated isn't calculated.", "The remaining notes are on the crystal's structure and ground state.", "In a wide-gap oxide of Ti, V, Nb, Ta, Mo or W, the gap in r²SCAN is typically 0 to 15% below the measured edge of absorption, by our tests."], "caution": "Some of these results are doubtful; see the notes after them.", "structure": {"cell": {"a": 6.493, "b": 9.064, "c": 5.208, "beta": 100.72}, "sites": [["In", "4g", 0, 0.3117, 0], ["Ti", "4i", 0.2501, 0, 0.3994], ["O", "2c", 0, 0, 0.5], ["O", "4i", 0.429, 0, 0.7271], ["O", "8j", 0.2322, 0.1699, 0.2062]], "relaxed_in": "r²SCAN", "starting_structure": "a calculated one, made by putting other elements into a structure from the Materials Project or the Crystallography Open Database and relaxing it with the learned potential PET-OMat"}, "values": {"net_doping_per_cm3": [1e+18, 1e+19, 1e+20, 1e+21], "seebeck_coefficient_microvolt_per_K": {"300 K": [760, 561, 365, 179], "600 K": [827, 629, 430, 233], "900 K": [859, 661, 462, 264]}, "seebeck_coefficient_with_scattering_by_density_of_states_microvolt_per_K": {"300 K": [657, 459, 268, 120], "600 K": [784, 586, 389, 202], "900 K": [833, 634, 436, 242]}, "seebeck_coefficient_by_axis_microvolt_per_K": {"best conducting": {"300 K": [762, 564, 368, 184], "600 K": [829, 630, 432, 234], "900 K": [858, 660, 461, 262]}, "second": {"300 K": [768, 570, 372, 181], "600 K": [829, 631, 432, 234], "900 K": [859, 661, 462, 264]}, "third": {"300 K": [745, 546, 350, 165], "600 K": [821, 623, 424, 229], "900 K": [861, 663, 464, 268]}}, "conductivity_over_relaxation_time_1e18_per_ohm_m_s": {"300 K": [0.012, 0.12, 1.1, 10], "600 K": [0.0084, 0.084, 0.83, 7.9], "900 K": [0.0066, 0.066, 0.66, 6.4]}, "conductivity_over_relaxation_time_by_axis_1e18_per_ohm_m_s": {"best conducting": {"300 K": [0.017, 0.17, 1.6, 15], "600 K": [0.012, 0.12, 1.2, 12], "900 K": [0.0099, 0.099, 0.98, 9.5]}, "second": {"300 K": [0.0097, 0.097, 0.96, 9.1], "600 K": [0.0073, 0.073, 0.73, 6.9], "900 K": [0.0058, 0.058, 0.58, 5.6]}, "third": {"300 K": [0.0082, 0.081, 0.8, 6.8], "600 K": [0.0054, 0.054, 0.54, 5.0], "900 K": [0.0042, 0.042, 0.42, 4.0]}}, "fermi_level_below_the_valence_band_top_eV": {"300 K": [-0.16, -0.1, -0.04, 0.03], "600 K": [-0.38, -0.26, -0.14, -0.02], "900 K": [-0.62, -0.45, -0.27, -0.08]}, "conductivity_mass_in_electron_masses": {"300 K": [2.4, 2.4, 2.5, 2.7], "600 K": [3.4, 3.4, 3.4, 3.6], "900 K": [4.2, 4.2, 4.3, 4.4]}, "seebeck_mass_in_electron_masses": {"300 K": [7.8, 7.9, 7.9, 8.0], "600 K": [6.6, 6.6, 6.6, 6.4], "900 K": [5.7, 5.7, 5.6, 5.5]}, "highest_power_factor_over_relaxation_time_1e10_W_per_m_K2_s": {"300 K": 33, "600 K": 43, "900 K": 44}, "doping_at_that_power_factor_per_cm3": {"300 K": 1e+21, "600 K": 1e+21, "900 K": 1e+21}, "seebeck_coefficient_at_that_power_factor_microvolt_per_K": {"300 K": 179, "600 K": 233, "900 K": 264}, "gap_of_these_bands_eV": 3.8}, "ground_state": {"method": "r²SCAN", "program": "dft", "energy_above_hull_meV_per_atom": 33, "magnetic_order": "none"}, "notes_on_the_results": {"notes": ["The bands have a gap of 3.80 eV, against a gap of 3.80 eV without spin–orbit coupling.", "Within 0.3 eV of their top, the valence bands have maxima at Γ (one valley), at a point near k = (0.25, 0, 0.42) (2 valleys, 0.01 eV lower), at the zone-boundary point k = (0.5, 0.5, 0) (2 valleys, 0.02 eV lower), at the zone-boundary point k = (0, 1, 0) (one valley, 0.05 eV lower) and further off at other points. Here k is in the reciprocal axes of the conventional cell. Valleys with a barrier of under 15 meV between them count as one.", "The highest power factor is sought among the dopings of 10¹⁷ to 10²¹ per cm³ that give the coefficient the carriers' own sign, and leave the Fermi level within 0.5 eV of the gap. At 300, 600 and 900 K it is still rising at one of those limits."], "on_the_method": {"known_error": "In our only tests with gaps over 1 eV in r²SCAN, on three oxides and TiCoSb, whose gaps reach 2.2 eV, it fell short of all 14 measured coefficients, typically by a third."}}, "run_times": {"this_property": ["r²SCAN+SOC single point with band energies, 3 runs (11 atoms, 64 k-points): from 12 s (bands at 71 k-points) to 33 s (bands at 292 k-points) on 16 vCPUs (AMD EPYC), summing to 67 s.", "BoltzTraP2, band interpolation and Boltzmann transport (11 atoms, 12 bands, 404 irreducible k-points): 8 s on 4 vCPUs (AMD EPYC).", "BoltzTraP2, band interpolation and search for valleys (11 atoms, 12 bands, 404 irreducible k-points): 5 s on 4 vCPUs (AMD EPYC).", "Together these used 19 vCPU-minutes."]}}